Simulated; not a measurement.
{"title": "Se in place of Ge, by its depth in H-covered Ge(001)-2×1", "sort": "surface segregation", "process": "epitaxy on Ge from the vapour, or its doping, pretreatment or contamination", "equation": "Se (deep) + Ge (shallow) → Se (shallow) + Ge (deep)", "surface": "H-covered Ge(001)-2×1: rows of dimers, four to a cell. Each dangling bond bears H.", "series": [{"series": "surface segregation, as the dopant changes (crystal: Ge; face: (001)-2×1; cover: H; in a cell of four dimers)", "what_changes": "the dopant", "here": "Se"}, {"series": "surface segregation, as the crystal changes (dopant: Se; face: (001)-2×1; cover: H)", "what_changes": "the crystal", "here": "Ge, in a cell of four dimers"}, {"series": "surface segregation, as the cover changes (dopant: Se; crystal: Ge; face: (001)-2×1; in a cell of four dimers)", "what_changes": "the cover", "here": "H"}, {"series": "surface segregation, as the face changes (dopant: Se; crystal: Ge; cover: H)", "what_changes": "the face", "here": "(001)-2×1, in a cell of four dimers"}], "method": {"slab": "The slab has 14 atomic layers, and was built at the bulk's r²SCAN+rVV10 lattice constants. Its lowest two layers are held, as is the underside's ending of H. The top's reconstruction and cover were chosen, and weren't tested against others. The dopant was relaxed from the lattice's sites, and from those with four neighbours in the lattice also with one bond stretched. No other form, such as an interstitial, was searched for. For this record DFT relaxed all but the 32 held atoms of the slab's 136 (Ge₁₁₁H₂₄Se), in a periodic cell of 11.31 by 11.31 Å at 90° (1.28 nm²) that is 32.5 Å high.", "dft": "Plane-wave PAW DFT in our DFT code, with a cutoff of 510 eV (around which the plane waves fade out), a 2×2 mesh of k-points shifted from Γ by 0.5 and 0.5 of a step, Gaussian smearing of 0.02 eV and a dipole correction. Each gas is one molecule in a box, at the same cutoff. Structures were converged on r²SCAN+rVV10's own forces, to 0.03 eV/Å unless a doubt says otherwise, by our optimiser, in which a learned potential only chooses the next point. Each energy is then a single point with a search for lower electronic states, magnetic ones included. The values in HSE06-D3(BJ), rev-vdW-DF2 and RPBE are such single points on r²SCAN+rVV10's structures, and not those methods' own minima or saddles. RPBE has no dispersion term, so can put a state that dispersion binds, as it does a large adsorbed molecule, far too high.", "search": "Each slab was relaxed by DFT from the built lattice, with no search for rebuilt forms, so a lower form may exist."}, "known_errors": ["This sort of step missed our check against measurements. Against 6 measured segregation enthalpies on Si(001) and Ge(001), r²SCAN+rVV10 was off by 0.29 eV on average (53% of their mean size), and too low in 4. On the same structures the error was 0.30 eV (53%) in HSE06-D3(BJ), 0.26 eV (47%) in rev-vdW-DF2, 0.28 eV (51%) in RPBE. Of 9 differences over 0.3 eV between those cases, r²SCAN+rVV10 had the right sign in 8, and was off by 0.39 eV (72%) on average. The references are all one laboratory's, from growth that may not have reached equilibrium, and no compound was checked.", "On our structures, mostly of non-metals, VASP's single points repeated 133 of r²SCAN+rVV10's barriers to 0.008 eV on average (1% of their mean size), and 159 reaction energies to 0.012 eV (1%). A finer k-mesh moved such values by under 0.01 eV on average (under 1%), and by 0.17 eV at most.", "Segregation energies can depend more on the k-mesh than that average, where the dopant gives a carrier. A dopant can also give its carrier to the surface's own states, and its energy then needn't have levelled off by the deep reference's layer.", "Energies are electronic ones, extrapolated to no smearing, with no zero-point, thermal or entropy terms and no spin–orbit coupling. They hold for this slab and coverage, and the slab's size wasn't varied for this case."], "doubts": ["Some of these results are doubtful; see the notes after them."], "values": [{"quantity": "segregation energy to the top atomic layer", "definition": "The neutral slab's energy with the Se atom there, less that with it in the ninth atomic layer, so it's negative where the shallower site is favoured. There is one Se atom to 128 Å² of the face, so neither state is the dilute bulk's. In a covered site the Se atom starts bonded to that site's H.", "eV": {"r²SCAN+rVV10": -0.93, "HSE06-D3(BJ)": -1.12, "rev-vdW-DF2": -0.77, "RPBE": -0.8}, "agreement": "The slab's 3 methods with dispersion agree on the sign, and span 0.35 eV, or 38% of r²SCAN+rVV10's value. RPBE, without dispersion, has the same sign as r²SCAN+rVV10."}, {"quantity": "segregation energy to the second atomic layer", "definition": "As for the value before, at this site.", "eV": {"r²SCAN+rVV10": -0.33, "HSE06-D3(BJ)": -0.41, "rev-vdW-DF2": -0.26, "RPBE": -0.28}, "agreement": "The slab's 3 methods with dispersion agree on the sign, and span 0.15 eV, or 45% of r²SCAN+rVV10's value. RPBE, without dispersion, has the same sign as r²SCAN+rVV10."}, {"quantity": "segregation energy to the third atomic layer (between the dimer rows)", "definition": "As for the value before, at this site.", "eV": {"r²SCAN+rVV10": -0.1, "HSE06-D3(BJ)": -0.22, "rev-vdW-DF2": -0.07, "RPBE": -0.14}, "agreement": "The slab's 3 methods with dispersion agree on the sign, and span 0.15 eV. RPBE, without dispersion, has the same sign as r²SCAN+rVV10."}, {"quantity": "segregation energy to the third atomic layer (under a dimer row)", "definition": "As for the value before, at this site.", "eV": {"r²SCAN+rVV10": -0.65, "HSE06-D3(BJ)": -0.81, "rev-vdW-DF2": -0.57, "RPBE": -0.64}, "agreement": "The slab's 3 methods with dispersion agree on the sign, and span 0.24 eV, or 37% of r²SCAN+rVV10's value. RPBE, without dispersion, has the same sign as r²SCAN+rVV10."}, {"quantity": "segregation energy to the fourth atomic layer (between the dimer rows)", "definition": "As for the value before, at this site.", "eV": {"r²SCAN+rVV10": -0.08, "HSE06-D3(BJ)": -0.06, "rev-vdW-DF2": -0.1, "RPBE": -0.14}, "agreement": "The slab's 3 methods with dispersion agree on the sign, and span 0.04 eV. RPBE, without dispersion, has the same sign as r²SCAN+rVV10."}, {"quantity": "segregation energy to the fourth atomic layer (under a dimer row)", "definition": "As for the value before, at this site.", "eV": {"r²SCAN+rVV10": 0.12, "HSE06-D3(BJ)": 0.1, "rev-vdW-DF2": 0.11, "RPBE": 0.15}, "agreement": "The slab's 3 methods with dispersion agree on the sign, and span 0.02 eV, or 17% of r²SCAN+rVV10's value. RPBE, without dispersion, has the same sign as r²SCAN+rVV10."}, {"quantity": "segregation energy to the sixth atomic layer", "definition": "As for the value before, at this site.", "eV": {"r²SCAN+rVV10": 0.01, "HSE06-D3(BJ)": 0.0, "rev-vdW-DF2": 0.02, "RPBE": 0.01}, "agreement": "The slab's 3 methods with dispersion span 0.02 eV."}, {"quantity": "segregation energy to the top atomic layer, with that site's H gone to the gas as ½ H₂", "definition": "The energy of the slab with a bare Se atom in its top layer and of half a H₂ molecule, less that of the wholly covered slab with the Se atom in the ninth atomic layer.", "eV": {"r²SCAN+rVV10": -1.29, "HSE06-D3(BJ)": -1.32, "rev-vdW-DF2": -1.2, "RPBE": -1.29}, "agreement": "The slab's 3 methods with dispersion agree on the sign, and span 0.12 eV, or 9% of r²SCAN+rVV10's value. RPBE, without dispersion, has the same sign as r²SCAN+rVV10."}], "notes": ["HSE06-D3(BJ)'s values are less sure, since the program warned of the state “Se in the top atomic layer, without that site's H” (gap may close)."], "states": {"about": "All of these are r²SCAN+rVV10's, unless a key names another method. An atom's number is its place in the cell, and a bonded neighbour is any atom within about 1.3 times the sum of the covalent radii, which at a saddle can be a mere contact. Bader's charges are left out where their basins were doubtful, and on a slab with covalent bonds between like atoms, where their signs can mislead. Löwdin's are on another scale, and are too positive by the electrons that their orbitals miss, as their mean shows. Atoms' moments are Hirshfeld's. A slab's gap and edges are those of the whole thin slab at its k-points, surface states and underside included, so they aren't the material's own. Those points omit Γ, so they can overstate even the slab's gap, and serve only to compare states. Where a molecule has no bound empty level, its LUMO is a state of its box. The dipole is the whole cell's, and is positive where its positive end is on top.", "each": [{"state": "Se in the top atomic layer", "formula": "Ge₁₁₁H₂₄Se", "forms_relaxed_by_dft": 1, "bonded_neighbours_Å": {"Se6": "H135 1.49, Ge13 2.56, Ge12 2.56"}, "loewdin_charges_e": {"Se6": 0.12, "mean of all atoms": 0.03}, "gap_eV": {"r²SCAN+rVV10": 0.98, "HSE06-D3(BJ)": 1.33}, "band_edges_from_the_vacuum_eV": {"r²SCAN+rVV10": {"highest_filled": -4.76, "lowest_empty": -3.78}, "HSE06-D3(BJ)": {"highest_filled": -4.91, "lowest_empty": -3.58}}, "dipole_e_Å": -0.02, "positions_Å": "Se6 5.62 5.62 25.33; Ge12 7.18 4.24 23.84; Ge13 4.24 7.18 23.84; H135 4.56 4.57 25.24"}, {"state": "Se in the second atomic layer", "formula": "Ge₁₁₁H₂₄Se", "forms_relaxed_by_dft": 2, "bonded_neighbours_Å": {"Se12": "Ge6 2.53, Ge4 2.53, Ge22 2.53, Ge20 2.85"}, "loewdin_charges_e": {"Se12": 0.06, "mean of all atoms": 0.03}, "gap_eV": {"r²SCAN+rVV10": 0.55, "HSE06-D3(BJ)": 0.73}, "band_edges_from_the_vacuum_eV": {"r²SCAN+rVV10": {"highest_filled": -3.96, "lowest_empty": -3.41}, "HSE06-D3(BJ)": {"highest_filled": -3.94, "lowest_empty": -3.21}}, "dipole_e_Å": 0.22, "positions_Å": "Ge4 9.35 3.51 25.39; Ge6 6.34 6.52 25.39; Se12 7.29 4.47 24.26; Ge20 5.66 2.83 22.61; Ge22 8.58 5.75 22.50"}, {"state": "Se in the third atomic layer (between the dimer rows)", "formula": "Ge₁₁₁H₂₄Se", "forms_relaxed_by_dft": 2, "bonded_neighbours_Å": {"Se20": "Ge9 2.52, Ge26 2.52, Ge27 2.52, Ge12 2.98"}, "loewdin_charges_e": {"Se20": 0.06, "mean of all atoms": 0.03}, "gap_eV": {"r²SCAN+rVV10": 0.62, "HSE06-D3(BJ)": 0.87}, "band_edges_from_the_vacuum_eV": {"r²SCAN+rVV10": {"highest_filled": -4.46, "lowest_empty": -3.84}, "HSE06-D3(BJ)": {"highest_filled": -4.54, "lowest_empty": -3.67}}, "dipole_e_Å": -0.04, "positions_Å": "Ge9 4.08 1.25 23.83; Ge12 7.14 4.31 24.50; Se20 5.59 2.76 22.49; Ge26 7.11 1.33 21.08; Ge27 4.16 4.28 21.07"}, {"state": "Se in the third atomic layer (under a dimer row)", "formula": "Ge₁₁₁H₂₄Se", "forms_relaxed_by_dft": 2, "bonded_neighbours_Å": {"Se22": "Ge14 2.49, Ge28 2.49, Ge30 2.49"}, "loewdin_charges_e": {"Se22": 0.0, "mean of all atoms": 0.03}, "gap_eV": {"r²SCAN+rVV10": 1.06, "HSE06-D3(BJ)": 1.42}, "band_edges_from_the_vacuum_eV": {"r²SCAN+rVV10": {"highest_filled": -4.95, "lowest_empty": -3.89}, "HSE06-D3(BJ)": {"highest_filled": -5.12, "lowest_empty": -3.7}}, "dipole_e_Å": -0.15, "positions_Å": "Ge14 9.80 6.97 23.89; Se22 8.41 5.58 22.36; Ge28 9.95 4.23 20.94; Ge30 7.05 7.12 20.94"}, {"state": "Se in the fourth atomic layer (between the dimer rows)", "formula": "Ge₁₁₁H₂₄Se", "forms_relaxed_by_dft": 2, "bonded_neighbours_Å": {"Se27": "Ge35 2.63, Ge38 2.63, Ge20 2.64, Ge21 2.64"}, "loewdin_charges_e": {"Se27": 0.03, "mean of all atoms": 0.03}, "gap_eV": {"r²SCAN+rVV10": 0.38, "HSE06-D3(BJ)": 0.52}, "band_edges_from_the_vacuum_eV": {"r²SCAN+rVV10": {"highest_filled": -3.96, "lowest_empty": -3.58}, "HSE06-D3(BJ)": {"highest_filled": -3.91, "lowest_empty": -3.39}}, "dipole_e_Å": 0.13, "positions_Å": "Ge20 5.73 2.76 22.84; Ge21 2.76 5.73 22.84; Se27 4.24 4.24 21.24; Ge35 2.79 2.79 19.61; Ge38 5.70 5.70 19.61"}, {"state": "Se in the fourth atomic layer (under a dimer row)", "formula": "Ge₁₁₁H₂₄Se", "forms_relaxed_by_dft": 2, "bonded_neighbours_Å": {"Se30": "Ge22 2.55, Ge24 2.55, Ge38 2.60, Ge40 2.60"}, "loewdin_charges_e": {"Se30": 0.07, "mean of all atoms": 0.03}, "gap_eV": {"r²SCAN+rVV10": 0.22, "HSE06-D3(BJ)": 0.32}, "band_edges_from_the_vacuum_eV": {"r²SCAN+rVV10": {"highest_filled": -3.77, "lowest_empty": -3.55}, "HSE06-D3(BJ)": {"highest_filled": -3.68, "lowest_empty": -3.36}}, "dipole_e_Å": 0.18, "positions_Å": "Ge22 8.57 5.57 22.44; Ge24 5.57 8.57 22.45; Se30 7.07 7.07 21.04; Ge38 5.51 5.50 19.68; Ge40 8.64 8.64 19.68"}, {"state": "Se in the sixth atomic layer", "formula": "Ge₁₁₁H₂₄Se", "forms_relaxed_by_dft": 2, "bonded_neighbours_Å": {"Se44": "Ge52 2.57, Ge36 2.61, Ge38 2.61, Ge54 2.64"}, "loewdin_charges_e": {"Se44": 0.04, "mean of all atoms": 0.03}, "gap_eV": {"r²SCAN+rVV10": 0.29, "HSE06-D3(BJ)": 0.43}, "band_edges_from_the_vacuum_eV": {"r²SCAN+rVV10": {"highest_filled": -3.93, "lowest_empty": -3.64}, "HSE06-D3(BJ)": {"highest_filled": -3.86, "lowest_empty": -3.43}}, "dipole_e_Å": 0.11, "positions_Å": "Ge36 8.51 2.65 19.83; Ge38 5.48 5.68 19.83; Se44 7.03 4.20 18.34; Ge52 5.56 2.73 16.81; Ge54 8.57 5.74 16.84"}, {"state": "Se in the ninth atomic layer", "formula": "Ge₁₁₁H₂₄Se", "forms_relaxed_by_dft": 2, "bonded_neighbours_Å": {"Se70": "Ge59 2.59, Ge77 2.61, Ge76 2.61, Ge62 2.63"}, "loewdin_charges_e": {"Se70": 0.04, "mean of all atoms": 0.03}, "gap_eV": {"r²SCAN+rVV10": 0.43, "HSE06-D3(BJ)": 0.56}, "band_edges_from_the_vacuum_eV": {"r²SCAN+rVV10": {"highest_filled": -4.0, "lowest_empty": -3.57}, "HSE06-D3(BJ)": {"highest_filled": -3.91, "lowest_empty": -3.34}}, "dipole_e_Å": 0.03, "positions_Å": "Ge59 4.17 4.17 15.55; Ge62 7.18 7.18 15.63; Se70 5.68 5.68 14.08; Ge76 7.16 4.15 12.58; Ge77 4.15 7.16 12.58"}, {"state": "Se in the top atomic layer, without that site's H", "formula": "Ge₁₁₁H₂₃Se", "forms_relaxed_by_dft": 1, "bonded_neighbours_Å": {"Se6": "Ge8 2.52, Ge12 2.54, Ge13 2.54"}, "loewdin_charges_e": {"Se6": -0.05, "mean of all atoms": 0.03}, "moments_muB": {"cell": 0.96}, "gap_eV": {"r²SCAN+rVV10": 0.05, "HSE06-D3(BJ)": 0.1}, "band_edges_from_the_vacuum_eV": {"HSE06-D3(BJ)": {"highest_filled": -3.52, "lowest_empty": -3.42}}, "dipole_e_Å": 0.2, "positions_Å": "Se6 6.21 6.21 25.32; Ge8 7.98 7.98 25.17; Ge12 7.20 4.33 23.93; Ge13 4.33 7.20 23.93"}, {"state": "H₂ in the gas", "formula": "H₂", "bonded_neighbours_Å": {"H1": "H2 0.74"}, "loewdin_charges_e": {"H1": 0.04, "mean of all atoms": 0.04}, "homo_lumo_gap_eV": {"r²SCAN+rVV10": 10.91, "HSE06-D3(BJ)": 11.48}}]}, "notes_on_the_results": {"doubts": ["As DFT relaxed the state “Se in the top atomic layer”, Se6–Ge8 parted.", "The slab is bonded otherwise in the state “Se in the top atomic layer” than in “Se in the ninth atomic layer” (Se6–Ge8 parted), so the energy between them includes that rebuilding.", "The slab is bonded otherwise in the state “Se in the third atomic layer (under a dimer row)” than in “Se in the ninth atomic layer” (Ge12–Se22 parted), so the energy between them includes that rebuilding."]}, "run_times": ["r²SCAN+rVV10 relaxation in our DFT code, with the learned potential PET-MAD choosing the steps, 15 runs (136 atoms): 168 to 817 s each on 16 vCPUs (AMD EPYC, Intel Xeon).", "r²SCAN+rVV10 single point in our DFT code, with a search for lower electronic states, 15 runs (136 atoms): 346 to 884 s each on 16 vCPUs (AMD EPYC, AMD EPYC 9755, Intel Xeon, Intel Xeon 6975P-C).", "r²SCAN+rVV10 relaxation in our DFT code, with the learned potential PET-MAD choosing the steps (135 atoms): 641 s on 32 vCPUs (Intel Xeon).", "r²SCAN+rVV10 single point in our DFT code, with a search for lower electronic states (135 atoms): 223 s on 32 vCPUs (AMD EPYC).", "r²SCAN+rVV10 relaxation of a molecule in our DFT code, with the learned potential PET-MAD choosing the steps (2 atoms): 15 s on 8 vCPUs (AMD EPYC).", "r²SCAN+rVV10 single point of a molecule in our DFT code, with a search for lower electronic states (2 atoms): 18 s on 8 vCPUs (AMD EPYC).", "rev-vdW-DF2 single point in our DFT code, with a search for lower electronic states, 8 runs (136 atoms): 259 to 810 s each on 16 vCPUs (AMD EPYC, AMD EPYC 9755, Intel Xeon, Intel Xeon Platinum 8124M).", "RPBE single point in our DFT code, with a search for lower electronic states, 8 runs (136 atoms): 249 to 681 s each on 16 vCPUs (AMD EPYC, AMD EPYC 9755, Intel Xeon).", "HSE06-D3(BJ) single point in our DFT code, with a search for lower electronic states, 9 runs (135 to 136 atoms): 38 to 50 s each on one H100.", "rev-vdW-DF2 single point in our DFT code, with a search for lower electronic states (135 atoms): 216 s on 32 vCPUs (AMD EPYC).", "RPBE single point in our DFT code, with a search for lower electronic states (135 atoms): 331 s on 32 vCPUs (AMD EPYC).", "rev-vdW-DF2 single point of a molecule in our DFT code, with a search for lower electronic states (2 atoms): 9 s on 8 vCPUs (AMD EPYC).", "RPBE single point of a molecule in our DFT code, with a search for lower electronic states (2 atoms): 6 s on 8 vCPUs (AMD EPYC).", "HSE06-D3(BJ) single point of a molecule in our DFT code, with a search for lower electronic states (2 atoms): 9 s on 8 vCPUs (AMD EPYC).", "ωB97M-V single point of a molecule in our DFT code, with a search for lower electronic states (2 atoms): 22 s on 8 vCPUs (AMD EPYC)."]}